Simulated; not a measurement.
{"formula": "TaS3", "space_group": "C2/m", "property": "lattice thermal conductivity", "of": {"temperature_K": 600}, "method": {"name": "the phonons' Boltzmann equation with three-phonon, four-phonon and isotope scattering but none by electrons, and wave-like tunnelling between branches, on forces from r²SCAN+rVV10", "program": "The DFT code, phono3py 4.13 and FourPhonon 1.3, with our own scripts for the force constants", "known_error": "In our test on six metals, against the lattice's part in published calculations that have the electrons' scattering, three came within 15% and three were about 2 to 4 times too high, and four carbides and nitrides that we checked for their high values were 4 to 9 times too high."}, "notes": ["The conductivity is a mean over directions, for the perfect lattice as it is at 0 K, whether or not that survives to this temperature.", "The force constants were fitted to the forces in 70 randomly displaced supercells, without the long-range forces of Born charges, which need a gap.", "Across weak bonds the value is the least sure: in three layered crystals, other random supercells moved it by 11 to 24%, and the ratio of the best direction to the worst by up to 37%.", "The strongest bonds set the cubic forces' share, which says little of a loosely held atom.", "The carriers' medians are weighted by the heat that each mode carries, and that of the free path needn't be the product of the other two. These medians follow whichever modes still carry the heat, so more scattering can raise them.", "The carriers' speed along a direction is only its part that way, and the figures that name no direction are of the mean.", "Branches are counted from the lowest at each wavevector.", "The phonons' mesh has 270 wavevectors, and a listed mode's share of the heat is that of all its equivalent wavevectors together. The modes nearest Γ also stand for the longer waves that the mesh misses, so their shares, and those of the lowest frequencies, depend on the mesh.", "Tunnelling between branches is in the conductivity, and is left out of the shares of the heat and of the medians.", "An element's sites are numbered in the order in which the structure lists them.", "The heat capacity and the diffusivity too are the vibrations' alone.", "The supercells' electrons are smeared by 0.2 eV, which weakens any anomaly that comes from the Fermi surface.", "Wavevectors q are in the reciprocal axes of the conventional cell.", "The values leave out spin–orbit coupling."], "values": {"conductivity_W_per_m_K": 3.7, "conductivity_by_axis_W_per_m_K": {"a": 0.7, "b": 8.8, "c": 1.7}, "principal_conductivities_W_per_m_K": [0.6, 1.7, 8.8], "isotopically_pure_conductivity_W_per_m_K": 3.7, "conductivity_in_100_nm_grains_W_per_m_K": 2.7, "conductivity_by_axis_within_one_100_nm_grain_W_per_m_K": {"a": 0.46, "b": 6.7, "c": 1.2}, "frequency_below_which_heat_is_carried_in_100_nm_grains_cm-1": {"50%": 69, "90%": 247}, "percent_of_heat_by_the_lowest_three_branches_in_100_nm_grains": 46, "lattice_thermal_diffusivity_mm2_per_s": 1.8, "isochoric_heat_capacity_MJ_per_m3_K": 2.04, "heat_carriers": {"median_free_path_nm": 22, "median_speed_km_per_s": 2.2, "median_lifetime_ps": 8.4, "percent_of_heat_capacity_that_carries_half_the_heat": 1.6}, "heat_carriers_along_the_best_direction": {"median_speed_km_per_s": 2.2, "median_lifetime_ps": 7.1, "percent_of_heat_capacity_that_carries_half_the_heat": 1.8}, "heat_carriers_along_the_worst_direction": {"median_speed_km_per_s": 1.3, "median_lifetime_ps": 35, "percent_of_heat_capacity_that_carries_half_the_heat": 0.05}, "frequency_below_which_heat_is_carried_cm-1": {"50%": 51, "90%": 133}, "percent_of_heat_by_frequency_cm-1": {"0 to 50": 49, "50 to 100": 32, "100 to 150": 9, "150 to 200": 1, "200 to 250": 1, "250 to 300": 4, "over 300": 3}, "percent_of_heat_by_branch": {"1": 18, "2": 21, "3": 18, "4": 8, "5": 6, "6": 4, "7 to 72": 25}, "modes_that_carry_the_most_heat": [{"branch": 3, "at": "q = (1/3, 1/15, 0)", "equivalent_wavevectors": 4, "frequency_cm-1": 38, "speed_km_per_s": 4.8, "lifetime_ps": 30, "percent_of_heat": 4.2}, {"branch": 3, "at": "q = (0, 1/15, 0)", "equivalent_wavevectors": 2, "frequency_cm-1": 37, "speed_km_per_s": 5.0, "lifetime_ps": 33, "percent_of_heat": 3.0}, {"branch": 2, "at": "q = (1/3, 1/15, 0)", "equivalent_wavevectors": 4, "frequency_cm-1": 20, "speed_km_per_s": 2.5, "lifetime_ps": 58, "percent_of_heat": 2.3}, {"branch": 2, "at": "q = (0, 1/15, 0)", "equivalent_wavevectors": 2, "frequency_cm-1": 18, "speed_km_per_s": 2.8, "lifetime_ps": 76, "percent_of_heat": 2.2}, {"branch": 3, "at": "q = (2/3, 1/15, 0)", "equivalent_wavevectors": 4, "frequency_cm-1": 38, "speed_km_per_s": 4.2, "lifetime_ps": 23, "percent_of_heat": 2.0}, {"branch": 2, "at": "q = (1/3, 0, −1/3)", "equivalent_wavevectors": 2, "frequency_cm-1": 18, "speed_km_per_s": 2.4, "lifetime_ps": 68, "percent_of_heat": 1.6}, {"branch": 2, "at": "q = (0, 0, 1/3)", "equivalent_wavevectors": 2, "frequency_cm-1": 19, "speed_km_per_s": 2.4, "lifetime_ps": 60, "percent_of_heat": 1.5}, {"branch": 3, "at": "q = (1/3, 0, 0)", "equivalent_wavevectors": 2, "frequency_cm-1": 16, "speed_km_per_s": 2.6, "lifetime_ps": 63, "percent_of_heat": 1.3}], "heat_capacity_weighted_anharmonic_linewidth_percent_of_frequency": 2.2, "cubic_forces_at_classical_thermal_displacements_percent_of_harmonic": 20, "four_phonon_percent_of_heat_carrying_phonons_scattering": 8, "tunnelling_percent_of_conductivity": 6}, "structure": {"cell": {"a": 20.056, "b": 3.348, "c": 15.172, "beta": 112.26}, "sites": [["Ta", "4i", 0.151, 0, 0.4506], ["Ta", "4i", 0.1512, 0, 0.951], ["Ta", "4i", 0.3276, 0, 0.7883], ["S", "4i", 0.1033, 0, 0.269], ["S", "4i", 0.1029, 0, 0.0849], ["S", "4i", 0.2741, 0, 0.592], ["S", "4i", 0.2689, 0, 0.2599], ["S", "4i", 0.2738, 0, 0.9316], ["S", "4i", 0.3804, 0, 0.1832], ["S", "4i", 0.3795, 0, 0.446], ["S", "4i", 0.4493, 0, 0.1091], ["S", "4i", 0.45, 0, 0.5889]], "relaxed_in": "r²SCAN+rVV10", "starting_structure": "a measured one from the Crystallography Open Database"}, "ground_state": {"method": "r²SCAN+rVV10", "program": "dft", "energy_above_hull_meV_per_atom": 0, "magnetic_order": "none"}, "notes_on_the_results": {"notes": ["The direction of the lowest principal value lies 4° from the normal to b and c.", "In r²SCAN+rVV10 the crystal has no gap, or one of under 0.1 eV. Heat that electrons carry, which is most of a good metal's, is left out, and so is their scattering of phonons. In our test, InAs, InSb and black phosphorus, whose calculated gaps are under 0.1 eV, came within 13% of their measured conductivities. Cu, TiC and θ-TaN came within 15% of the lattice's part in published calculations that have that scattering, but W was 4 times as high. Al was about 2 to 3.5 times as high as published even without it. TiN, HfN, TaC and NbC, which were checked for their high values, were 4 to 9 times as high as published lattice parts.", "The conductivity would be 11% higher without four-phonon scattering, and 7% lower in the relaxation-time approximation.", "Our own correction for the longest sound waves, which phono3py's mesh samples poorly, gives 10% of the conductivity.", "The grains' walls are taken to scatter every phonon. The conductivity in grains includes 0.23 W/(m K) of tunnelling, which was calculated again with the walls' scattering added to the modes' widths. The values by axis within one grain include tunnelling.", "Tunnelling isn't calculated again for the mean values without four-phonon scattering and with one isotope of each element, but is held at 0.23 W/(m K).", "By the fitted force constants, the lowest optical mode at Γ is 47 cm⁻¹, moving the atoms mostly along a, with 63% of its kinetic energy on Ta (33% on Ta1 and 29% on Ta2) and 37% on S; and the lowest mode of the waves that double the cell, at the zone-boundary point q = (1, 0, 0), is 14 cm⁻¹, moving the atoms mostly along b, with 65% of its kinetic energy on Ta (26% on Ta1 and 21% on Ta3) and 35% on S. Under 40 cm⁻¹ the fit can be off by tens of cm⁻¹, and can hide a weak instability. A mode can be low because its atoms are heavy, so these shares needn't show which atom is held most loosely.", "A separate calculation of its harmonic spectrum, by frozen waves, found no imaginary mode at its own wavevectors."]}, "run_times": {"this_property": ["Drawing of randomly displaced supercells: 2 s on 4 vCPUs (AMD EPYC).", "r²SCAN+rVV10 single point, 74 runs: from 29 s (72 atoms, 16 k-points) to 2.1 min (120 atoms, 24 k-points) on 16 vCPUs (AMD EPYC), summing to 70 min.", "phono3py and FourPhonon, phonon Boltzmann transport with three-phonon scattering and randomly sampled four-phonon processes, after a fit of force constants to given forces (24 atoms, 270 three-phonon q-points): 7.5 min on 16 vCPUs (AMD EPYC).", "Together these used 21 vCPU-hours."]}}